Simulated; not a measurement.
{"material": "amorphous Sn₃₀Ga₂₇Zn₂₃In₂₀ oxide", "family": "amorphous oxide semiconductors", "design": {"base": "In", "second": "Zn", "second_percent": 23, "third": "Sn", "third_percent": 30, "fourth": "Ga", "fourth_percent": 27}, "nominal_atomic_percent": {"Ga": 10.65, "In": 7.89, "O": 60.55, "Sn": 11.83, "Zn": 9.07}, "method": "One cell of this glass, which learned potentials quenched from the melt and DFT then relaxed. One cell's values scatter about the glass's. Springs kept the hot anions from pairing. So fast a quench leaves more disorder than a real glass has, and the composition may really crystallise or unmix. VASP then calculated the cells in r²SCAN+rVV10 at one k-point, without spin. A cell counts as relaxed if no force is over 0.15 eV/Å. A learned potential proposes how the ions follow a strain or a field, and directions in which it slides are pinned. That can leave one cell's modulus a fifth too high. The moduli are Voigt's averages, an upper bound. Neighbours are counted within 1.32 times the cation's usual distance to its three nearest anions, and their means are over the cations. The mean bond length averages each kind of bond's median. The formation energy is from the elements' crystals and molecules, whose runs had their own cutoff and k-meshes, with no correction. The electrons' responses are plain r²SCAN's. The spectrum is of independent electrons on a finer mesh, with the empty bands raised by HSE06's shift. Tauc's line is fitted where α is 30,000 to 200,000 per cm, and no gap is given where it ends well below the cells' lowest transitions. The index is at 633 nm, from ε∞ in a finite field, with that spectrum's dispersion.", "check_against_measurements": {"summary": "Against measurements on dense films and bulk glasses of oxides and oxynitrides, this method's mean error, and its root-mean-square error in a change, were: density 1% low and 5% (45 cases); Young's modulus 18% low and 21% (29 cases); index 1% high and 3% (34 cases); dielectric constant κ 3% low and 37% (76 cases); Tauc gap 13% low and 23% (31 cases, and 1 with no value). Over amorphous materials of all sorts, they were 1% high and 2% for 50 bond lengths, and 1% high and 13% for 53 coordination numbers. No formation energy or thermal conductivity was compared.", "properties": {"density": {"bar": "met", "least_change_taken_as_resolved": "12%"}, "Young's modulus": {"bar": "missed, with an error in a change of 21% (23% among films), against a bar of 11% and 64% for predicting no change", "least_change_taken_as_resolved": "26%"}, "refractive index": {"bar": "missed, with an error in a change of 4.1% among films, against a bar of 3.5% and 19% for predicting no change", "least_change_taken_as_resolved": "7%"}, "dielectric constant κ": {"bar": "missed, with an error in a change of 37% (45% among films), against a bar of 15% and 90% for predicting no change", "least_change_taken_as_resolved": "57%"}, "mean bond length": {"bar": "missed, with an error in a change of 2.7% among films, against a bar of 2% and 22% for predicting no change", "least_change_taken_as_resolved": "4%"}, "mean coordination number": {"bar": "missed, with an error in a change of 13% (15% among films), against a bar of 10% and 69% for predicting no change", "least_change_taken_as_resolved": "17%"}}}, "atoms_in_the_cell": {"Ga": 10, "In": 8, "O": 60, "Sn": 12, "Zn": 9}, "density_g_per_cm3": 6.189, "youngs_modulus_gpa": 113.587, "mean_coordination": 5.128, "mean_bond_length_angstrom": 2.026, "formation_energy_ev_per_atom": -1.779, "bulk_modulus_gpa": 111.386, "shear_modulus_gpa": 42.701, "failures": [], "structure_from_the_learned_potential": {"cubic_cell_side_angstrom": 10.725, "positions_angstrom": {"Ga": [[4.049, 9.372, 4.642], [3.956, 7.646, 2.161], [9.59, 3.018, 1.599], [10.177, 5.652, 10.592], [3.2, 7.778, 7.706], [10.62, 4.912, 4.206], [5.301, 6.619, 9.989], [7.511, 4.124, 9.888], [0.456, 2.294, 7.38], [5.929, 6.393, 4.128]], "In": [[9.568, 10.54, 1.26], [5.399, 3.955, 2.51], [7.547, 2.279, 7.438], [9.795, 1.4, 4.615], [2.623, 10.608, 7.178], [1.697, 1.731, 10.441], [7.977, 9.439, 4.18], [0.264, 7.428, 2.206]], "O": [[10.311, 8.986, 9.01], [2.385, 6.59, 2.493], [0.72, 2.11, 5.604], [9.867, 8.229, 3.68], [0.136, 0.409, 10.472], [1.248, 5.273, 10.644], [4.107, 7.706, 0.312], [9.511, 10.195, 5.408], [6.353, 5.715, 6.065], [0.872, 6.534, 4.865], [9.209, 5.016, 5.57], [4.486, 4.928, 4.401], [9.61, 3.29, 3.481], [6.642, 0.294, 6.902], [8.247, 10.181, 10.107], [2.959, 0.366, 0.748], [1.51, 8.772, 6.835], [1.931, 6.654, 8.532], [2.917, 3.131, 9.669], [2.878, 3.837, 6.741], [4.954, 7.703, 8.465], [5.794, 10.226, 4.342], [1.499, 1.14, 8.307], [2.78, 9.36, 8.98], [7.574, 8.223, 7.786], [5.471, 10.565, 9.365], [7.185, 7.674, 4.807], [3.716, 9.593, 2.706], [9.024, 4.241, 0.253], [4.391, 5.114, 8.737], [10.653, 5.383, 2.349], [7.809, 2.026, 5.232], [0.976, 9.173, 1.353], [9.492, 1.611, 7.714], [8.077, 9.505, 2.162], [5.453, 2.095, 3.532], [2.816, 1.493, 3.114], [1.76, 4.234, 3.92], [6.884, 7.604, 10.443], [3.691, 4.259, 1.437], [9.795, 7.545, 6.528], [7.849, 4.355, 8.074], [1.889, 9.591, 4.431], [5.753, 10.296, 1.2], [4.14, 7.559, 4.22], [7.036, 2.351, 9.48], [8.404, 1.616, 1.227], [6.071, 4.952, 10.693], [4.223, 9.241, 6.575], [5.696, 2.934, 6.564], [3.649, 0.979, 5.674], [0.717, 2.881, 1.246], [9.546, 6.305, 8.922], [9.666, 7.315, 0.55], [10.665, 0.56, 2.881], [6.966, 4.932, 3.358], [0.45, 3.955, 8.164], [5.714, 7.065, 2.37], [3.504, 6.388, 6.436], [5.416, 2.208, 0.897]], "Sn": [[5.67, 1.272, 5.366], [1.777, 4.566, 1.77], [5.901, 9.389, 7.825], [4.526, 0.844, 2.181], [8.609, 8.089, 9.645], [8.018, 6.755, 6.352], [0.248, 8.635, 5.26], [4.715, 4.702, 6.69], [2.773, 6.032, 4.582], [2.3, 4.702, 8.603], [1.795, 10.544, 2.629], [6.792, 0.832, 10.722]], "Zn": [[1.221, 9.406, 10.115], [6.682, 8.442, 1.455], [9.744, 0.14, 8.845], [4.592, 3.633, 10.411], [9.626, 4.833, 7.563], [7.893, 3.813, 4.521], [4.11, 9.611, 10.446], [2.514, 2.515, 4.911], [0.327, 7.489, 8.0]]}}, "structure_relaxed_by_dft": {"cubic_cell_side_angstrom": 10.718, "positions_angstrom": {"Ga": [[4.04, 9.382, 4.644], [3.948, 7.657, 2.162], [9.591, 2.997, 1.599], [10.169, 5.65, 10.602], [3.202, 7.782, 7.702], [10.613, 4.904, 4.207], [5.296, 6.61, 9.989], [7.505, 4.127, 9.882], [0.467, 2.3, 7.373], [5.919, 6.396, 4.136]], "In": [[9.561, 10.508, 1.26], [5.408, 3.968, 2.496], [7.537, 2.281, 7.428], [9.793, 1.396, 4.613], [2.625, 10.609, 7.177], [1.701, 1.725, 10.435], [7.964, 9.443, 4.189], [0.259, 7.428, 2.214]], "O": [[10.309, 8.983, 8.999], [2.382, 6.586, 2.488], [0.734, 2.094, 5.595], [9.856, 8.245, 3.676], [0.122, 0.42, 10.471], [1.256, 5.262, 10.634], [4.095, 7.7, 0.304], [9.507, 10.194, 5.418], [6.33, 5.72, 6.067], [0.867, 6.542, 4.851], [9.207, 5.006, 5.573], [4.474, 4.918, 4.392], [9.609, 3.281, 3.485], [6.641, 0.291, 6.887], [8.24, 10.172, 10.088], [2.963, 0.365, 0.739], [1.509, 8.776, 6.831], [1.933, 6.659, 8.543], [2.915, 3.126, 9.662], [2.868, 3.823, 6.747], [4.961, 7.696, 8.457], [5.797, 10.213, 4.337], [1.498, 1.135, 8.311], [2.779, 9.363, 8.972], [7.573, 8.215, 7.782], [5.47, 10.569, 9.351], [7.19, 7.67, 4.812], [3.714, 9.591, 2.7], [9.021, 4.225, 0.254], [4.401, 5.109, 8.735], [10.641, 5.378, 2.337], [7.8, 2.018, 5.224], [0.982, 9.166, 1.35], [9.486, 1.624, 7.702], [8.058, 9.507, 2.172], [5.448, 2.099, 3.518], [2.812, 1.496, 3.107], [1.757, 4.234, 3.924], [6.881, 7.596, 10.437], [3.689, 4.243, 1.438], [9.789, 7.528, 6.52], [7.825, 4.372, 8.059], [1.879, 9.575, 4.417], [5.743, 10.288, 1.196], [4.134, 7.559, 4.228], [7.047, 2.347, 9.469], [8.391, 1.601, 1.233], [6.069, 4.945, 10.716], [4.221, 9.23, 6.574], [5.676, 2.924, 6.563], [3.657, 0.954, 5.654], [0.727, 2.878, 1.246], [9.529, 6.3, 8.925], [9.659, 7.327, 0.557], [10.656, 0.566, 2.874], [6.968, 4.935, 3.362], [0.459, 3.961, 8.163], [5.703, 7.046, 2.364], [3.484, 6.373, 6.435], [5.414, 2.208, 0.883]], "Sn": [[5.679, 1.273, 5.346], [1.782, 4.562, 1.772], [5.903, 9.384, 7.817], [4.521, 0.851, 2.167], [8.607, 8.089, 9.64], [8.004, 6.743, 6.363], [0.241, 8.632, 5.263], [4.703, 4.693, 6.683], [2.769, 6.035, 4.575], [2.302, 4.709, 8.617], [1.792, 10.538, 2.625], [6.791, 0.828, 10.714]], "Zn": [[1.217, 9.405, 10.104], [6.679, 8.424, 1.461], [9.744, 0.148, 8.833], [4.596, 3.623, 10.391], [9.622, 4.824, 7.566], [7.896, 3.809, 4.513], [4.116, 9.604, 10.435], [2.52, 2.513, 4.899], [0.327, 7.475, 7.99]]}}, "run_times": ["melt and quench on the learned potential PET-MAD-S 1.6 (with VASP's single points, to correct its pressure), 6 runs (96 to 104 atoms): 3,303 to 5,992 s each on 16 vCPUs (AMD EPYC).", "r²SCAN+rVV10 relaxation in VASP, 6 runs (96 to 104 atoms): 987 to 14,250 s each on 16 vCPUs (AMD EPYC).", "r²SCAN response to a field in VASP, 4 runs (96 to 99 atoms): 1,977 to 2,250 s each on 16 vCPUs (AMD EPYC, Intel Xeon).", "r²SCAN+rVV10 force constants in VASP, 4 runs (96 to 99 atoms): 1,758 to 2,222 s each on 16 vCPUs (AMD EPYC, Intel Xeon).", "r²SCAN+rVV10 elastic constants in VASP, 6 runs (96 to 104 atoms): 2,282 to 5,035 s each on 16 vCPUs (AMD EPYC, Intel Xeon).", "HSE06 levels in VASP, 4 runs (96 to 99 atoms): 321 to 419 s each on 16 vCPUs (AMD EPYC).", "r²SCAN optical spectrum in VASP, 4 runs (96 to 99 atoms): 1,590 to 3,935 s each on 16 vCPUs (AMD EPYC, Intel Xeon)."]}